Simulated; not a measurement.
{"property": "capture of carriers at a defect's level", "host": "β-Ga₂O₃", "formula": "Ga2O3", "space_group": "C2/m", "defect": "As on a site of O", "symbol": "As_O", "level": "(0/-1)", "lies_on": "site 1 of O's 3 kinds (3 Ga at a mean 1.91 Å in the crystal)", "series": ["Capture at the levels of As_O in β-Ga₂O₃", "Capture at the (0/-1) level of As_O in β-Ga₂O₃, alone and with a neighbouring defect", "Capture at the (0/-1) level of defects on a site of O in β-Ga₂O₃", "Capture at the (0/-1) level of As on an anion's site, in several hosts"], "method": "Every value is calculated by DFT, and not measured, in our plane-wave PAW DFT code. Each is under its method's name: the screened hybrid HSE06; DD-r²SCAN, which is r²SCAN with a share of 1/ε∞ = 0.265 of unscreened exact exchange; the middle-range hybrid HISS; or plain r²SCAN, whose gap is too narrow. The cell has 170 sites, on r²SCAN's lattice, with one mean-value k-point and smooth cutoffs centred on 510 eV (HSE06 and HISS) and 540 eV (DD-r²SCAN and r²SCAN). Each charge's start came from a search of many sites, shapes and spins in r²SCAN and HSE06. HSE06 relaxed those starts. To find two states that a downhill path joins, one charge's structure is then given the other charge and relaxed. Each method relaxed both states at those spins, and followed each along the line through the minima, with closed shells kept unpolarised. Lower electronic states were searched for at both minima's structures, and not at the other points. The points take a looser SCF tolerance than the default, which moved a test's energy by under 0.2 meV. Where the carrier leaves its orbital on the defect, the difference of the two curves is extended as a straight line. Levels have Kumagai and Oba's correction (Phys. Rev. B 89, 195205), and count from that method's own band edges. The ions beyond the cell are added, as a second vibration that a point charge displaces, to the relaxation energies, Huang–Rhys factors, light, barriers and cross-sections. Cross-sections follow Alkauskas, Yan and Van de Walle (Phys. Rev. B 90, 075202), on each method's anharmonic curves. All take HSE06's electron–phonon coupling with the bands within 26 meV of the edge, uncorrected for the cell's charge, and a point charge's Sommerfeld factor at HSE06's harmonic mean mass. That analysis is by our own code. There is no spin–orbit coupling, dispersion term, vibrational entropy or narrowing of the gap by vibrations.", "lab_check": {"result": "This kind missed most of the marks that were set before it was compared with measurements. Only its levels passed. The figures are HSE06's, mostly for Si, Ge and GaN, and no gate oxide or silicon nitride was checked.", "levels": "Passed in HSE06 and DD-r²SCAN, and missed in the other two. 55 of 57 were found, and missed by 0.13 eV on average (10% of the gap), and by up to 0.67. DD-r²SCAN's missed by 0.13, HISS's by 0.18 and r²SCAN's by 0.28. Differences within a host missed by 0.14 eV, which is 90% of their mean size, though those over 0.2 eV had the right sign in 93% of pairs. The only three in oxides (Ga₂O₃ and ZnO) were all about 0.4 eV too shallow (34 to 71% of their depth). HSE06's gaps of GaN and AlN are 8% too narrow, and the other hybrids' 5 to 16% too wide. Oxides' gaps may be further off.", "relaxation_energies": "Missed. 20 were too large by 0.17 eV on average (53% of the measured mean), as an offset and not a factor, and the other hybrids' were larger still. In GaN about 0.07 eV of that comes from how the measured ones are defined. Changes within a host were good to 28%, and those over 0.1 eV had the right sign in 96% of pairs. Ten phonon energies were 37% too low, largely as they leave out the ions beyond the cell.", "light": "Missed. All 16 energies were too low, by 0.45 eV on average (17%; DD-r²SCAN's missed by 12% and HISS's by 11%) and by up to 1.3 in ZnO, though changes over 0.2 eV within a host all had the right sign. Ten widths in GaN were within 11% on average, but their order was unreliable.", "cross_sections": "Missed badly. 30 of 44 got a value. The 16 that release under three times their relaxation energy were off by a median factor of 10, and by up to 10⁵. The other 14 were off by a median factor of about 6,000, and by up to 10¹⁰ or more, nearly all too low, as were all 7 at attractive centres.", "barriers": "Missed. The cross-sections' own had a value for only 11, which missed by 0.02 eV on average, or as much as their size. Of the 16 classical barriers on the curves, 8 were under 0.1 eV, and the rest were 0.12 to 2.3 eV. So a high barrier or a small cross-section here doesn't show that the real capture is slow."}, "known_error": "A random sample, of 69 levels of 25 defects, was repeated in HSE06 in a cell about twice as large, at one k-point. In gaps over 2 eV the levels moved by 0.3% of the gap on average, the relaxation energies by 1.5% of their mean and the barriers by 5% of theirs. In narrower gaps those were 1.3%, 7% and 27%, the last mostly in a few cases. Cross-sections typically moved under twofold, but at worst by over 10⁵ (in Ge). By the later, fuller set of those repeats, about one in nine distances between the minima, and one in seven Huang–Rhys factors, moved by 10% or more. Searching 26 crossings in all coordinates changed their barriers by about 20% of their mean, and lowered 5 by over 0.1 eV. In a small cell, VASP's HSE06 repeated 172 sums of the two relaxation energies to 0.3% of their mean in the wider gaps, and to 0.5% in the narrower. In one more it ended in another electronic state, and was 55% higher. A barrier that rests on an extended curve is rough. Searching 47 defects again, with three times the random moves, found a state that was over 0.1 eV lower at 5 of their 154 stable charges (3%), all in oxides.", "definitions": "Q is the mass-weighted distance along the straight line from the higher charge's minimum (x = 0) to the lower's (x = 1). A charge's relaxation energy is its energy at the other's structure above its own minimum. Its phonon energy is from the cell's curvature along Q about that minimum, and its Huang–Rhys factor counts the phonons in its relaxation. A barrier on the curves is the least classical energy at which the two states meet, with the carrier at its band's edge. Tunnelling or a crossing off the line can make a real activation energy far lower, and a repulsive centre's field adds to it. Marcus's is (released − λ)²/4λ, for the mean relaxation energy λ, where the two are within twofold. A capture is inverted if it releases more than the final charge's relaxation energy. Light's energies are vertical ones, between the level and that band's edge. They're given where they lie in the gap and both charges keep the carrier on the defect, and don't show that it glows. A width is at half height, for a Gaussian. It takes one vibration along the line for all those in the cell, and so is narrower than they would give wherever soft and stiff ones both take part. A cross-section is for direct capture by many phonons alone, into one final structure, and is the coefficient over √(3kT/m), with the density-of-states mass. It leaves out capture through excited or hydrogen-like states, other vibrations, Auger capture and light, so a real one can be far larger. The carrier is taken to be in its band, though many oxides trap holes by themselves. A host's atom between the sites, with an empty site beside it, has sometimes just swung aside by about 1 Å, with its bonds whole. A small v is a vacancy.", "notes_with_values_in_HSE06_unless_they_name_another_method": ["In this host HSE06 traps a hole with no defect, about 0.24 eV from its band's edge. So a defect binds one only by as much as its level is deeper than that.", "Some of these results are doubtful; see the notes after them."], "band_gap_eV": {"HSE06": 4.21, "DD-r²SCAN": 5.54, "HISS": 5.39, "r²SCAN": 3.02}, "level_above_valence_band_eV": {"HSE06": 2.9, "DD-r²SCAN": 3.68, "HISS": 3.61, "r²SCAN": 2.1}, "distance_between_the_minima_u½Å": {"HSE06": 3.38, "DD-r²SCAN": 3.54, "HISS": 3.55, "r²SCAN": 3.34}, "longest_move_of_an_atom_Å": {"HSE06": 0.23, "DD-r²SCAN": 0.25, "HISS": 0.25, "r²SCAN": 0.22}, "part_of_each_relaxation_energy_from_ions_beyond_the_cell_eV": 0.3, "states": [{"charge": 0, "net_spin_μB": 1, "structure_in_HSE06": "One As lies 0.40 Å from a 3-fold site of O, with 3 Ga at 2.26 to 2.34 Å and 2 O at 2.81 Å.", "relaxation_energy_eV": {"HSE06": 1.03, "DD-r²SCAN": 1.13, "HISS": 1.17, "r²SCAN": 0.95}, "phonon_energy_meV": {"HSE06": 23, "DD-r²SCAN": 24, "HISS": 24, "r²SCAN": 22}, "Huang_Rhys_factor": {"HSE06": 35.0, "DD-r²SCAN": 39.0, "HISS": 40.0, "r²SCAN": 33.0}}, {"charge": -1, "net_spin_μB": 0, "structure_in_HSE06": "One As lies 0.58 Å from a 3-fold site of O, with 5 Ga at 2.26 to 2.74 Å and 4 O at 2.83 to 2.85 Å.", "relaxation_energy_eV": {"HSE06": 1.09, "DD-r²SCAN": 1.17, "HISS": 1.2, "r²SCAN": 1.01}, "phonon_energy_meV": {"HSE06": 25, "DD-r²SCAN": 26, "HISS": 26, "r²SCAN": 25}, "Huang_Rhys_factor": {"HSE06": 35.0, "DD-r²SCAN": 38.0, "HISS": 39.0, "r²SCAN": 32.0}}], "electron_capture": {"reaction": "As_O(0) + e⁻ → As_O(-1)", "centre": "neutral", "energy_released_eV": {"HSE06": 1.31, "DD-r²SCAN": 1.86, "HISS": 1.78, "r²SCAN": 0.92}, "barrier_on_the_curves_eV": {"HSE06": 0.01, "HISS": 0.08, "r²SCAN": 0.0}, "Marcus's_barrier_eV": {"HSE06": 0.01, "DD-r²SCAN": 0.11, "HISS": 0.08, "r²SCAN": 0.0}, "emitted_light_eV": {"HSE06": 0.22, "DD-r²SCAN": 0.69, "HISS": 0.58}, "its_width_at_0_K_eV": {"DD-r²SCAN": 0.49}, "absorbed_light_that_frees_the_carrier_eV": {"HSE06": 2.34, "DD-r²SCAN": 2.98, "HISS": 2.95, "r²SCAN": 1.87}, "direct_multiphonon_cross_section_at_300_K_cm²": {"HSE06": 2.1e-15, "DD-r²SCAN": 1.7e-16, "HISS": 3.9e-16, "r²SCAN": 2.4e-15}, "its_range_among_the_hybrids_in_decades": 1.1, "in_HSE06": {"coupling_eV_per_u½Å": 0.014, "coupling_taken_at": "As_O(-1)", "Sommerfeld_factor_at_300_K": 1.0, "coefficient_at_300_K_cm³_per_s": 4.7e-08, "cross_section_cm²": {"150 K": 2.8e-15, "450 K": 1.7e-15}, "its_activation_energy_near_300_K_eV": -0.01}}, "hole_capture": {"reaction": "As_O(-1) + h⁺ → As_O(0)", "centre": "attractive", "energy_released_eV": {"HSE06": 2.9, "DD-r²SCAN": 3.68, "HISS": 3.61, "r²SCAN": 2.1}, "barrier_rests_on_an_extended_curve_in": "HSE06, DD-r²SCAN, HISS and r²SCAN", "Marcus's_barrier_eV": {"HSE06": 0.8, "DD-r²SCAN": 1.4, "HISS": 1.24, "r²SCAN": 0.32}, "emitted_light_eV": {"HSE06": 1.87, "DD-r²SCAN": 2.56, "HISS": 2.44, "r²SCAN": 1.16}, "its_width_at_0_K_eV": {"HSE06": 0.46, "DD-r²SCAN": 0.48, "HISS": 0.49, "r²SCAN": 0.45}, "absorbed_light_that_frees_the_carrier_eV": {"HSE06": 3.99, "DD-r²SCAN": 4.85, "HISS": 4.81}, "doubts_on_the_cross_section": "An attractive centre often captures much faster through its hydrogen-like states.", "direct_multiphonon_cross_section_at_300_K_cm²": {"HSE06": 2.4e-22, "DD-r²SCAN": "under 1e-24", "HISS": "under 1e-24", "r²SCAN": 2e-17}, "in_HSE06": {"coupling_eV_per_u½Å": 0.013, "coupling_taken_at": "As_O(0)", "Sommerfeld_factor_at_300_K": 28.0, "coefficient_at_300_K_cm³_per_s": 1.4e-15, "cross_section_cm²": {"150 K": 1.8e-23, "450 K": 4e-21}, "its_activation_energy_near_300_K_eV": 0.15}}, "agreement_between_methods": {"the_level_lies": {"in the gap's upper half": "HSE06, DD-r²SCAN, HISS and r²SCAN"}, "the_lower_barrier_on_the_curves_is": {"the electron's": "HSE06, DD-r²SCAN, HISS and r²SCAN"}, "the_electron's_capture_is": {"inverted": "HSE06, DD-r²SCAN and HISS", "not inverted": "r²SCAN"}, "the_hole's_capture_is": {"inverted": "HSE06, DD-r²SCAN, HISS and r²SCAN"}, "range_of_λ_among_the_hybrids_as_percent_of_its_mean": 11}, "atoms_in_HSE06": {"orbital_that_takes_the_carrier": "By Löwdin's projections at x = 0.5 and one k-point, which can make like atoms differ, it has 55% on As1 (mostly p), 6% on O2 (mostly p) and 6% on O1 (mostly p), and 2% on the half of the atoms that is furthest from the defect.", "bonds_and_near_distances_that_change_most_Å_from_0_to_-1": ["Ga5–As1 3.036 → 2.736", "Ga4–As1 3.023 → 2.728", "Ga3–O4 2.083 → 2.154", "Ga2–O3 2.093 → 2.157", "Ga6–O1 1.939 → 1.881", "O2–Ga7 1.941 → 1.883"], "columns": "atom | place at x = 0, in Å from the defect's middle | move to x = 1, in Å | moments at x = 0 and 1, in μB | Bader charges likewise", "nearest_atoms": ["As1 | 0.00 0.00 0.00 | 0.21 0.00 0.09 | 0.55 0.00 | -0.60 -0.93", "Ga1 | -0.97 0.00 -2.04 | 0.08 0.00 0.16 | 0.02 0.00 | 1.72 1.65", "Ga3 | -0.73 -1.69 1.45 | -0.03 0.05 -0.02 | 0.04 0.00 | 1.83 1.77", "O1 | 2.11 -1.51 -1.07 | 0.11 -0.05 -0.07 | 0.06 0.00 | -1.33 -1.34", "O2 | 2.10 1.52 -1.07 | 0.11 0.05 -0.07 | 0.06 0.00 | -1.33 -1.34", "O3 | 1.24 1.60 2.12 | 0.01 0.01 0.07 | 0.01 0.00 | -1.35 -1.35", "O4 | 1.24 -1.60 2.13 | 0.01 -0.01 0.06 | 0.01 0.00 | -1.35 -1.35", "O5 | -0.86 0.00 2.81 | -0.02 0.00 0.05 | 0.03 0.00 | -1.34 -1.35", "Ga4 | 2.50 -1.52 0.75 | -0.08 0.05 -0.03 | 0.02 0.00 | 1.96 1.94", "Ga5 | 2.51 1.54 0.74 | -0.09 -0.06 -0.03 | 0.02 0.00 | 1.96 1.94", "Ga6 | 2.39 -3.04 -2.23 | 0.03 -0.02 -0.03 | 0.01 0.00 | 2.05 2.05", "Ga7 | 2.40 3.05 -2.23 | 0.03 0.02 -0.03 | 0.01 0.00 | 2.05 2.05"]}, "curves_in_HSE06": {"columns": "x | Q in u½Å | the cell's energy in eV above its own minimum, of As_O(0) | of As_O(-1). Brackets mark a point that the curve leaves out, as one charge's electrons are changing their state there or before it, and a dash one that wasn't obtained.", "points": ["-1.87 | -6.30 | 2.597 | (4.772)", "-1.37 | -4.62 | 1.400 | (3.542)", "-0.90 | -3.02 | 0.600 | 2.484", "-0.43 | -1.46 | 0.140 | 1.534", "0.00 | 0.00 | 0.000 | 0.790", "0.25 | 0.84 | 0.047 | 0.458", "0.50 | 1.69 | 0.186 | 0.209", "0.75 | 2.53 | 0.417 | 0.054", "1.00 | 3.38 | 0.737 | 0.000", "1.41 | 4.75 | (1.352) | 0.153", "1.80 | 6.07 | – | 0.619", "2.18 | 7.35 | – | 1.422", "2.56 | 8.63 | – | 2.629"]}, "host_crystal": {"primitive_cell_Å": ["0.0000 3.0398 0.0000", "-1.3888 0.0000 5.6410", "6.1283 -1.5199 0.0022"], "supercell_matrix": [[-2, -2, -1], [-4, 1, 0], [1, -1, -2]], "nearest_image_Å": 12.6, "means_over_directions_in_r²SCAN": {"optical_permittivity": 3.78, "static_permittivity": 11.0, "mean_longitudinal_optical_phonon_meV": 80}, "masses_of_one_band_and_valley_in_HSE06": {"electron": {"density_of_states": 0.27, "harmonic_mean": 0.27}, "hole": {"density_of_states": 3.7, "harmonic_mean": 3.6}}}, "notes_on_the_results": {"notes_with_values_in_HSE06_unless_they_name_another_method": ["As_O(0) is never the lowest charge (a negative U), by at least 0.15 eV: +1 and -1 are equal at 3.05 eV from the valence band's edge, though their lowest states and its own aren't all on one kind of site."]}, "run_times": ["HSE06 relaxation and search for lower electronic states in our DFT code, 3 runs (170 atoms): 18 to 26 s each on one H200.", "HSE06 in our DFT code: both charges' relaxations, the points of both curves, and the searches for lower electronic states (170 atoms): 186 s on one H200.", "HSE06 relaxation of the perfect supercell, and band edges in the primitive cell, in our DFT code (170 atoms): 19 s on one H200.", "HSE06 electron–phonon couplings with the band edges in our DFT code (170 atoms): 145 s on one H200.", "DD-r²SCAN in our DFT code: both charges' relaxations, the points of both curves, and the searches for lower electronic states (170 atoms): 230 s on one H200.", "DD-r²SCAN relaxation of the perfect supercell, and band edges in the primitive cell, in our DFT code (170 atoms): 17 s on one H200.", "HISS in our DFT code: both charges' relaxations, the points of both curves, and the searches for lower electronic states (170 atoms): 214 s on one H200.", "HISS relaxation of the perfect supercell, and band edges in the primitive cell, in our DFT code (170 atoms): 51 s on one H200.", "r²SCAN in our DFT code: both charges' relaxations, the points of both curves, and the searches for lower electronic states (170 atoms): 688 s on 32 vCPUs (Intel Xeon).", "r²SCAN relaxation of the perfect supercell, and band edges in the primitive cell, in our DFT code (170 atoms): 20 s on 32 vCPUs (AMD EPYC)."]}